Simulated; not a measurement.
{"formula": "Na2RaPb4", "space_group": "I4/mmm", "property": "band gap", "method": {"name": "HSE06, without phonons or spin–orbit coupling", "program": "dft", "known_error": "In our tests HSE06 closed several narrow gaps, of up to 0.3 eV, and an optical one of 0.75 eV. A zero can also be false where the real crystal has a lower symmetry."}, "notes": ["The remaining notes are on the crystal's structure and ground state.", "Rough estimates, from structures that learned potentials relaxed, put some other structures of this formula higher, and DFT didn't calculate them.", "Nearly all the compounds of Ra from which the hull is built are copies of like elements' compounds, so a missing competing phase is likelier than usual."], "structure": {"cell": {"a": 8.354, "c": 6.639}, "sites": [["Na", "4d", 0, 0.5, 0.25], ["Ra", "2a", 0, 0, 0], ["Pb", "8h", 0.3076, 0.3076, 0]], "relaxed_in": "r²SCAN", "starting_structure": "a guess, made by putting other elements into another crystal's structure, with its cell estimated from like compounds, by learned potentials and a fit to DFT's volumes"}, "values": {"band_gap_eV": 0.0, "band_gap_with_spin_orbit_eV": null}, "ground_state": {"method": "r²SCAN", "program": "dft", "energy_above_hull_meV_per_atom": 28, "band_gap_eV": 0.0, "band_gap_with_spin_orbit_eV": 0.0, "magnetic_order": "none"}, "notes_on_the_results": {"notes": ["HSE06 with spin–orbit coupling wasn't run, since so plain a metal would have no gap with it either.", "The remaining notes are on the crystal's structure and ground state.", "Spin–orbit coupling takes the ground state's density of states at the Fermi level from 0.42 to 0.53 per eV per atom."]}, "run_times": {"this_property": ["HSE06 single point with band energies (7 atoms, 4×4×4 k-mesh, bands at 4 k-points): 24 s on 16 vCPUs (Intel Xeon)."]}}